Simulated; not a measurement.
{"formula": "Sc2MgZr5", "space_group": "Amm2", "property": "electric field gradients and quadrupole couplings", "method": {"name": "r²SCAN", "program": "dft", "known_error": "In our tests on 74 crystals, none a known magnet or with a U, 83 quadrupole couplings lay typically 10% from the measured ones, but small ones can be far off, and in four salts with nearly degenerate d orbitals Fe's Mössbauer splittings were mostly 1.6 to 3 times too large."}, "notes": ["The gradients are for atoms at rest. Vzz is the tensor's principal value of largest size. A coupling is the size of eQVzz/h, for the isotope's tabulated quadrupole moment Q (Stone, IAEA, INDC(NDS)-0833, 2021). A site's number counts its element's sites in the structure's order.", "The gradients are those of the magnetic state, whose order, uneven filling of the orbitals or slight distortion can give a site a gradient or an asymmetry that the structure's symmetry forbids. Where it makes a site's atoms differ, the largest is given. An NQR line leaves out the hyperfine field of that order, which would split it."], "caution": "Some of these results are doubtful; see the notes after them.", "values": {"sites": {"Sc1": {"Vzz_1e21_V_per_m2": -1.8, "asymmetry": 0.02, "Vzz_axis": "along c", "isotope": "45Sc", "quadrupole_coupling_size_MHz": 9.58, "highest_NQR_line_MHz": 2.05}, "Sc2": {"Vzz_1e21_V_per_m2": -1.75, "asymmetry": 0.84, "Vzz_axis": "along b (towards a neighbouring Zr)", "isotope": "45Sc", "quadrupole_coupling_size_MHz": 9.29, "highest_NQR_line_MHz": 1.84}, "Mg": {"Vzz_1e21_V_per_m2": 0.64, "asymmetry": 0.86, "isotope": "25Mg", "quadrupole_coupling_size_MHz": 3.08, "highest_NQR_line_MHz": 0.834}, "Zr1": {"Vzz_1e21_V_per_m2": 3.6, "asymmetry": 0.94, "isotope": "91Zr", "quadrupole_coupling_size_MHz": 15.3, "highest_NQR_line_MHz": 4.09}, "Zr2": {"Vzz_1e21_V_per_m2": -3.37, "asymmetry": 0.44, "isotope": "91Zr", "quadrupole_coupling_size_MHz": 14.3, "highest_NQR_line_MHz": 4.15}, "Zr3": {"Vzz_1e21_V_per_m2": -5.08, "asymmetry": 0.87, "isotope": "91Zr", "quadrupole_coupling_size_MHz": 21.6, "highest_NQR_line_MHz": 5.84}}}, "structure": {"cell": {"a": 5.137, "b": 6.471, "c": 11.29}, "sites": [["Sc", "2a", 0, 0, 0], ["Sc", "2b", 0.5, 0, 0.3347], ["Mg", "2a", 0, 0, 0.4995], ["Zr", "2b", 0.5, 0, 0.8339], ["Zr", "4d", 0, 0.2434, 0.7529], ["Zr", "4e", 0.5, 0.2495, 0.0869]], "relaxed_in": "r²SCAN", "starting_structure": "a calculated one from the Open Quantum Materials Database"}, "ground_state": {"method": "r²SCAN", "program": "dft", "energy_above_hull_meV_per_atom": 83, "magnetic_order": "ferromagnetic", "kind_of_order_is_decided_in_this_method": false}, "notes_on_the_results": {"notes": ["At Mg, Zr1, Zr2 and Zr3, a coarser mesh of k-points may change the gradient by up to a quarter, or by 0.04 × 10²¹ V/m² where it is small.", "Where the asymmetry is near 1, Vzz's sign and axis say little.", "The remaining notes are on the crystal's structure and ground state.", "The magnetic order is undecided, since the lowest states are too close to rank with confidence. DFT often gives a metal weak moments that the real one lacks, so this one's may not be real."]}, "run_times": {"this_property": ["r²SCAN single point with electric field gradients, 2 runs (8 atoms, spin-polarised): 64 s (960 k-points) and 2.4 min (2,048 k-points) on 16 vCPUs (AMD EPYC)."]}}